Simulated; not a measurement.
{"formula": "C4H4Br2O2", "space_group": "Pbca", "property": "relaxed structure and formation energy", "method": {"name": "r²SCAN+rVV10", "program": "dft", "known_error": "On molecular and organic crystals with hydrogen in our tests, none with a Hubbard U, it put 14 formation energies 0.1 eV per atom below their measured enthalpies, and made volumes 5% too small, on average. Its competing phases and elements may have used any of our builds. Put on one zero, their energies agreed within 0.13 meV per atom in nine of ten, but about one magnetic run in fifty ended in another state."}, "notes": ["The hull is built from a list of measured and predicted phases of these elements, in the same method. Most of those were relaxed by a learned potential and then loosely by DFT, which in a few left the potential's cell as it was.", "The formation energy leaves out zero-point energy, which matters with so much hydrogen.", "The cohesive energy is relative to free atoms, and not to free molecules.", "An organic compound can lie far above the hull and still keep, since its bonds change only over high barriers.", "The groups are judged by their atoms' distances, and leave out bonds to metals.", "A label such as C1 counts that element's sites, in the structure's order.", "The formation energy is relative to graphite, H₂ molecules, O₂ molecules and solid Br₂.", "Our list of phases has no other structure of this formula, so none was compared."], "caution": "Some of these results are doubtful; see the notes after them.", "values": {"formation_energy_eV_per_atom": -0.296, "energy_above_hull_meV_per_atom": 279, "cohesive_energy_eV_per_atom": 4.37, "band_gap_eV": 1.94, "gap_is_direct": true, "least_direct_gap_eV": 1.94, "density_g_per_cm3": 2.64, "volume_Å3_per_atom": 12.77, "magnetic_order": "none", "covalent_groups_of_non_metals_per_formula_unit": {"C4H4Br2O2": 1}, "dimensions_of_bonding": 0, "is_polar": false, "nearest_neighbours_Å": {"C–H": 1.09, "C–O": 1.21, "C–Br": 1.94}, "neighbours": {"C1": "2 H at 1.09 Å (109° apart), 1 C at 1.50 Å and 1 Br at 1.94 Å (C–C–Br 112°)", "C2": "1 O at 1.21 Å and 2 C at 1.50 and 1.55 Å", "H1": "1 C at 1.09 Å", "H2": "1 C at 1.09 Å", "O": "1 C at 1.21 Å", "Br": "1 C at 1.94 Å"}, "lowest_mixture_of_other_formulas": [{"formula": "(H3O)Br", "space_group": "R3m", "share_of_atoms": 0.556, "formation_energy_eV_per_atom": -0.827, "structure_is_from": "the Materials Project"}, {"formula": "C", "share_of_atoms": 0.306}, {"formula": "CO2", "space_group": "Pa-3", "share_of_atoms": 0.083, "formation_energy_eV_per_atom": -1.384, "structure_is_from": "the Materials Project"}, {"formula": "Br2", "share_of_atoms": 0.056}], "energy_above_that_mixture_meV_per_atom": 279}, "measured": ["Measured at 298 K: a = 5.542 Å, b = 17.238 Å and c = 6.945 Å (Zai, Acta Crystallographica E, 2012; COD 2236654). The relaxed volume is 7.6% smaller. In the measured cell, the relaxed fractional coordinates put every atom but H within 0.08 Å of its measured place, and every H within 0.17 Å. A measured place of H is often rough, above all where it was found with X-rays, which hardly see H and put it too near the atom that it is bonded to.", "Measured: volume 13.82 Å³/atom (298 K, diffraction)."], "structure": {"cell": {"a": 5.365, "b": 17.079, "c": 6.691}, "sites": [["C", "8c", 0.0574, 0.1114, 0.4717], ["C", "8c", 0.1017, 0.0288, 0.5365], ["H", "8c", 0.0286, 0.1142, 0.3107], ["H", "8c", 0.1082, 0.6344, 0.9534], ["O", "8c", 0.2263, 0.5056, 0.6363], ["Br", "8c", 0.1658, 0.6796, 0.5364]], "relaxed_in": "r²SCAN+rVV10", "before_relaxation": {"source": "a measured one from the Crystallography Open Database", "space_group": "Pbca", "cell": {"a": 5.542, "b": 17.238, "c": 6.945}, "sites": [["C", "8c", 0.0575, 0.1134, 0.4724], ["C", "8c", 0.0944, 0.0267, 0.5423], ["H", "8c", 0.0348, 0.1138, 0.3339], ["H", "8c", 0.0875, 0.6342, 0.9689], ["O", "8c", 0.2368, 0.5056, 0.636], ["Br", "8c", 0.1786, 0.6775, 0.5357]]}}, "notes_on_the_results": {"notes": ["DFT reaches this structure both by itself and after a learned potential has taken the relaxation's first steps. No distortion of lower symmetry was looked for, except any that an order of spins or orbitals brings, so the crystal may be unstable against one.", "Its volume ends 8% smaller than in the measured structure from which it began. The calculation leaves out thermal and zero-point expansion.", "The strongest bonds, judged by their lengths, form separate C₄H₄O₂Br₂ groups, and the shortest contact between those is H–O at 2.58 Å. Between atoms other than H it is C–O at 2.82 Å.", "The relaxed crystal is itself among the listed phases, and the Materials Project or the COD lists a sample in its space group.", "No moments survive from a start with parallel spins.", "The band gap is direct, at Γ.", "In our tests on crystals of molecules, so narrow a gap in r²SCAN+rVV10 was typically 25 to 40% narrower than HSE06's, which may itself be too narrow."]}, "run_times": {"relaxation_and_ground_state": ["The learned potential PET-MAD, first guess at the structure, which DFT may not use (48 atoms): 15 s on 4 vCPUs (Intel Xeon).", "r²SCAN+rVV10 single point, 2 runs (48 atoms, 16 k-points, spin-polarised): 9 to 11 s each on 16 vCPUs.", "r²SCAN+rVV10 relaxation, 5 runs (48 atoms): from 9 s (18 k-points, 2 steps) to 26 s (12 k-points, 8 steps) on 16 vCPUs, summing to 80 s.", "r²SCAN+rVV10 single point with band energies, 2 runs (48 atoms, 18 k-points): 8 s (bands at 4 k-points) and 16 s (bands at 48 k-points) on 16 vCPUs.", "Together these used 34 vCPU-minutes."]}}